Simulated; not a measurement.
{"fragment": "SiH2I", "formula": "SiH2I", "covered_by": "(EtCp)*, 3 in the cell, or 1.9 a nm²", "abbreviations": {"EtCp": "ethylcyclopentadienyl, C7H9"}, "face": "CoSi(100)", "about": "Part of a network of reactions for the thermal atomic layer deposition of CoSi on itself. The slab was cut from the crystal at rev-vdW-DF2's lattice (a = 4.419 Å), and is 7.5 Å thick, with its lowest 50% of atoms held and Co and Si outermost. In rev-vdW-DF2 it had the lowest surface energy, by only 1 to 3%, of 29 endings of 6 low-index faces that aren't polar, each in its smallest cell, at chemical potentials midway between those of the film's equilibria with its two neighbouring solids. In rev-vdW-DF2's tests of this slab with Cl, CO and an adatom, a finer k-mesh than the energies' moved an energy of adsorption by up to 0.008 eV (0.5%), a wider cell (where the site was the same) by 0.005 eV (0.3%), and more held layers by 0.01 eV (0.7%), where the percentages are of those energies' mean size. The clean slab has no moment in rev-vdW-DF2, but r²SCAN+rVV10 has a magnetic state that is 20 meV an atom lower, which isn't used.", "method": "Plane-wave PAW DFT in our DFT code. rev-vdW-DF2 made the structures and vibrations, from starts that learned potentials proposed, and r²SCAN+rVV10, optB88-vdW and RPBE are single points on those structures. optB88-vdW is close kin to rev-vdW-DF2, so their agreement shows little. RPBE has no dispersion, so it binds large fragments too weakly, to the slab and to each other. A star marks what is adsorbed. Energies are electronic, with no zero-point energy unless they say so. PET-MAD ran with D3 dispersion. The slab is Co64Si64, with its lowest 64 atoms held, in a cell of 1.56 nm² by 25 Å, with a dipole correction. Its k-mesh is 2×2 shifted for structures and 2×2 shifted for energies, which are extrapolated from a Gaussian smearing of 0.2 eV. Each energy had a search for lower electronic states. rev-vdW-DF2's also tested for a magnet, and the other methods have spin only where it found one. In a bond or a structure the slab's atoms are marked (s) and the layer's (l), and z is from the slab's highest atom under the layer alone. Atoms count as bonded within 1.22 times the sum of their covalent radii plus 0.1 Å, and hollows of different stacking aren't told apart. Wavenumbers are with the slab held still, so by the reduced mass the stretch of a bond to one of its atoms is too low, by up to about half where that atom is much the lighter. The layer is held still too, so the stretch of a heavy atom's bond to one of its light atoms can be several times too low. The layer's copies are spectators, and whatever the equation names is added to them. Every structure has that same count, which stay whole on the slab but are arranged anew, and its energy is taken against the layer alone, as its own search arranged it, which needn't be the lowest way. What is added can squeeze the spectators into the rest of a small cell, which can cost more than on a wide face at this coverage. Only a metal atom that is added, bare or in a complex, may bond to spectators, and not if one of its ligands is their like. Any other bond to one counts as another species, and so as another step. Whether such a layer would form, or last at a process's temperature, isn't tested here.", "the_layer_alone_in_rev-vdW-DF2": {"copies_by_their_bonds": {"C to 1 Co (×2); C to 1 Si": 3}}, "known_errors": ["Against 9 binding energies of H, O and small molecules on Ru, Rh and Ir, derived from measurements, the mean absolute error was 0.33 eV (29% of the mean size) in rev-vdW-DF2, 0.49 (43%) in r²SCAN+rVV10, 0.33 (29%) in optB88-vdW and 0.29 (25%) in RPBE. In rev-vdW-DF2, all of them were too strong. RPBE's error is mostly that of NH₃ and two alkanes, which it binds too weakly or not at all. In rev-vdW-DF2, 7 differences between them of over 0.2 eV (0.61 on average) were 25% off, and 100% had the right sign. So rev-vdW-DF2 missed our pass mark (0.2 eV and 25%, with differences under 50% off and 85% right in sign). Trends between faces are barely tested. No measured case had a halogen, a precursor or a large ligand, or was on Mo or a compound.", "That check is of clean faces. Among spectators only two values were checked, water's binding among O on Ru and CO's barrier to burning among O on Rh (with 0.44 of a layer, against the measured 0.5), and the mean absolute error was 0.18 eV (20% of the mean size) in rev-vdW-DF2, 0.33 (37%) in r²SCAN+rVV10, 0.18 (21%) in optB88-vdW and 0.27 (30%) in RPBE. These are too few for a pass.", "A lower arrangement may exist. A fragment that is no step's reactant has seldom had such a start.", "Of 161 random states and tops on covered faces, a search twice as long from another seed found one lower by over 0.1 eV for 29 (18%), by 1.12 eV at most, and only a higher one for 25. It found one for 1 of the 2 that had none.", "In 14 random cases with no spin in the narrower cells, VASP's r²SCAN+rVV10 gave the saddles' heights over their two ends within 0.008 eV of this program's on average (1.0% of their mean size), and 0.04 eV at worst."], "search": "The learned potential PET-MAD relaxed 72 starts, and then 32 changes to the lowest. Some were set aside, as it broke up (8 starts); it bonded to a spectator (7 starts). Another learned potential relaxed the lowest again. DFT relaxed 4 of the proposed structures.", "reaction": "SiH4(g) + HI(g) → SiH2I* + 1.5 H2(g)", "its_energy_eV": {"covered": {"rev-vdW-DF2": -2.8, "r²SCAN+rVV10": -3.05, "optB88-vdW": -2.67, "RPBE": -1.68, "range": "1.37 eV, 54% of their mean size (0.38 eV without RPBE)", "signs": "agree"}, "clean": {"rev-vdW-DF2": -2.73, "r²SCAN+rVV10": -3.03, "optB88-vdW": -2.54, "RPBE": -1.78}}, "rise_from_the_clean_face_eV": {"rev-vdW-DF2": -0.07, "r²SCAN+rVV10": -0.03, "optB88-vdW": -0.13, "RPBE": 0.1, "range": "0.23 eV, of values near zero (0.10 eV without RPBE)", "signs": "differ, but only by RPBE's"}, "in_rev-vdW-DF2": {"bonded": "Si to 2 Co and 2 Si; H to 1 Co; I to 1 Co", "bonded_on_the_clean_face": "Si to 2 Co and 2 Si; H to 1 Co; I to 1 Co and 1 Si", "bonds_to_the_slab_Å": {"Si1–Co(s)": [2.21, 2.26], "Si1–Si(s)": [2.66, 2.86], "H2–Co(s)": [1.57], "I4–Co(s)": [2.64]}, "own_bonds_Å": {"Si1–H2": 1.75, "Si1–H3": 1.49, "Si1–I4": 2.81}, "bader_charge_e": -0.05, "bader_charges_e": {"Si1": 1.33, "H2": -0.41, "H3": -0.63, "I4": -0.35}, "work_function_eV": {"the_layer_alone": 4.06, "with_it": 4.15}, "wavenumbers_cm-1": "51 68 99 164 239 336 461 596 646 944 1726 2133", "to_the_nearest_spectators_Å": ["H3–H(l) 2.25", "I4–H(l) 3.08", "Si1–H(l) 3.34"], "structure_Å": "Si1 0.00 0.00 1.23; H2 -1.69 0.39 1.43; H3 0.25 -0.74 2.50; I4 0.73 2.48 2.33; Co(s) 0.73 -0.34 -0.88; Si(s) -0.37 1.86 -0.92; Si(s) -0.92 -2.07 -0.17; Co(s) -1.75 0.18 -0.12; Co(s) 1.27 3.26 -0.14; H(l) 0.90 -2.05 4.21; H(l) 3.06 1.21 3.88; H(l) -2.48 -1.43 2.95"}, "notes": ["Some of the clean face's values are from a cell of another width."], "run_times": ["a search for a fragment's layers with the learned potential PET-MAD (288 atoms): 15,707 s on 16 vCPUs (AMD EPYC).", "anneals by molecular dynamics, and relaxations with a learned potential, and not DFT (176 atoms): 137 s on one shared H100.", "relaxations with a learned potential, and not DFT, 2 runs (176 to 180 atoms): 2 to 6 s each on one shared H100.", "rev-vdW-DF2 relaxation of a slab in our DFT code, 8 runs (176 to 180 atoms): 271 to 622 s each on 16 vCPUs (AMD EPYC).", "rev-vdW-DF2 single point on a slab in our DFT code, with a search for lower electronic states, 4 runs (176 to 180 atoms): 99 to 3,667 s each on 16 vCPUs (AMD EPYC, Intel Xeon).", "a search for a fragment's poses with the learned potential PET-MAD (132 atoms): 413 s on 16 vCPUs (Intel Xeon).", "a search for a fragment's poses among spectators with the learned potential PET-MAD (180 atoms): 819 s on 16 vCPUs (AMD EPYC).", "r²SCAN+rVV10 single point on a slab in our DFT code, with a search for lower electronic states, 2 runs (176 to 180 atoms): 273 to 335 s each on 16 vCPUs (AMD EPYC).", "optB88-vdW single point on a slab in our DFT code, with a search for lower electronic states, 2 runs (176 to 180 atoms): 111 to 137 s each on 16 vCPUs (Intel Xeon).", "RPBE single point on a slab in our DFT code, with a search for lower electronic states, 2 runs (176 to 180 atoms): 51 to 74 s each on 16 vCPUs (AMD EPYC, Intel Xeon).", "rev-vdW-DF2 force constants of an adsorbate by finite differences in our DFT code (180 atoms): 843 s on 16 vCPUs (Intel Xeon)."]}